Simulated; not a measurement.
{"formula": "Zr2Pd3Cu", "space_group": "P4mm", "property": "electric field gradients and quadrupole couplings", "method": {"name": "r²SCAN", "program": "our DFT code", "known_error": "In our tests on 74 crystals, 83 quadrupole couplings of various elements lay typically 10% from the measured ones, and within 25% four times in five, though small ones can be far off."}, "notes": ["The gradients are for atoms at rest. Vzz is the tensor's principal value of largest size. A coupling is the size of eQVzz/h, for the isotope's tabulated quadrupole moment Q (Stone, IAEA, INDC(NDS)-0833, 2021). A site's number counts its element's sites in the structure's order."], "caution": "Some of these results are doubtful; see the notes after them.", "structure": {"cell": {"a": 3.435, "c": 8.52}, "sites": [["Zr", "1a", 0, 0, 0], ["Zr", "1b", 0.5, 0.5, 0.4996], ["Pd", "1a", 0, 0, 0.3227], ["Pd", "1a", 0, 0, 0.6605], ["Pd", "1b", 0.5, 0.5, 0.8474], ["Cu", "1b", 0.5, 0.5, 0.17]], "relaxed_in": "r²SCAN", "starting_structure": "a calculated one from the Open Quantum Materials Database"}, "values": {"sites": {"Zr1": {"Vzz_1e21_V_per_m2": -0.3, "asymmetry": 0.0, "isotope": "91Zr", "quadrupole_coupling_size_MHz": 1.27, "highest_NQR_line_MHz": 0.382}, "Zr2": {"Vzz_1e21_V_per_m2": 1.9, "asymmetry": 0.0, "isotope": "91Zr", "quadrupole_coupling_size_MHz": 8.1, "highest_NQR_line_MHz": 2.43}, "Pd1": {"Vzz_1e21_V_per_m2": -3.92, "asymmetry": 0.0, "isotope": "105Pd", "quadrupole_coupling_size_MHz": 62.6, "highest_NQR_line_MHz": 18.8}, "Pd2": {"Vzz_1e21_V_per_m2": -9.03, "asymmetry": 0.0, "isotope": "105Pd", "quadrupole_coupling_size_MHz": 144, "highest_NQR_line_MHz": 43.2}, "Pd3": {"Vzz_1e21_V_per_m2": -10.0, "asymmetry": 0.0, "isotope": "105Pd", "quadrupole_coupling_size_MHz": 160, "highest_NQR_line_MHz": 47.9}, "Cu": {"Vzz_1e21_V_per_m2": -1.82, "asymmetry": 0.0, "Vzz_axis": "along c (along its bonds to Pd and Zr)", "isotope": "63Cu", "quadrupole_coupling_size_MHz": 9.68, "highest_NQR_line_MHz": 4.84}}}, "ground_state": {"method": "r²SCAN", "program": "our DFT code", "energy_above_hull_meV_per_atom": 0, "magnetic_order": "none"}, "notes_on_the_results": {"notes": ["By Löwdin's projections, Cu's d orbitals hold 9.69 electrons, and dxy + dx²−y² − (dxz + dyz)/2 − dz² is +0.02, with z along the axis of Vzz. These counts move charge from anions to cations, so they compare only between sites with like neighbours, and to about 0.03 electron. A positive imbalance makes Vzz more positive, but uneven p orbitals, which aren't counted, often outweigh it.", "The gradient at Pd1, Pd2 and Pd3 is what is left of large parts that cancel. In our repeats of gradients over 0.3 × 10²¹ V/m² that passed our other checks, our DFT code's and VASP's sizes differed by over a quarter at 3 of 36 sites of Pd and 12 of 55 of Pt.", "At Zr1, Zr2, Pd1, Pd2 and Pd3, a coarser mesh of k-points may change the gradient by up to a quarter, or by 0.04 × 10²¹ V/m² where it is small."]}, "run_times": {"this_property": ["Our DFT code, r²SCAN single point with electric field gradients (6 atoms, 3,888 k-points): 25 s on 16 vCPUs (AMD EPYC).", "Our DFT code, r²SCAN single point with electric field gradients (6 atoms, 1,960 k-points): 42 s on 4 vCPUs (AMD EPYC).", "Our DFT code, r²SCAN single point (6 atoms, 784 k-points): 29 s on 4 vCPUs (AMD EPYC).", "Together these used 11 vCPU-minutes."]}}